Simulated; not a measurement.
{"formula": "Ca2IBr3", "space_group": "P-3m1", "property": "electric field gradients and quadrupole couplings", "method": {"name": "r²SCAN+rVV10", "program": "dft", "known_error": "In our tests on 74 crystals, 83 quadrupole couplings of various elements lay typically 10% from the measured ones, and within 25% four times in five, though small ones can be far off."}, "notes": ["The gradients are for atoms at rest. Vzz is the tensor's principal value of largest size. A coupling is the size of eQVzz/h, for the isotope's tabulated quadrupole moment Q (Stone, IAEA, INDC(NDS)-0833, 2021). A site's number counts its element's sites in the structure's order.", "Spin–orbit coupling is left out, which can move the gradients at and beside I. In our tests it moved some heavy elements' by next to nothing, and Bi's in Bi₂Se₃ by over half.", "The remaining notes are on the crystal's structure and ground state.", "The gap of a halide in r²SCAN+rVV10 is typically 25 to 35% too narrow, by our tests.", "With spin–orbit coupling a gap in r²SCAN+rVV10 is usually too narrow, so it needn't be nearer the real one than the gap without."], "values": {"sites": {"Ca1": {"Vzz_1e21_V_per_m2": 1.03, "asymmetry": 0.0, "isotope": "43Ca", "quadrupole_coupling_size_MHz": 1.02, "highest_NQR_line_MHz": 0.218}, "Ca2": {"Vzz_1e21_V_per_m2": -0.59, "asymmetry": 0.56, "isotope": "43Ca", "quadrupole_coupling_size_MHz": 0.579, "highest_NQR_line_MHz": 0.12}, "I": {"Vzz_1e21_V_per_m2": 1.13, "asymmetry": 0.0, "isotope": "127I", "quadrupole_coupling_size_MHz": 18.8, "highest_NQR_line_MHz": 5.64}, "Br": {"Vzz_1e21_V_per_m2": -3.08, "asymmetry": 0.49, "Vzz_axis": "at 50° to its shortest bond (to Ca)", "isotope": "79Br", "quadrupole_coupling_size_MHz": 23.0, "highest_NQR_line_MHz": 11.9}}}, "structure": {"cell": {"a": 8.55, "c": 6.557}, "sites": [["Ca", "1a", 0, 0, 0], ["Ca", "3e", 0.5, 0, 0], ["I", "2d", "1/3", "2/3", 0.2861], ["Br", "6i", 0.1668, 0.8332, 0.7667]], "relaxed_in": "r²SCAN+rVV10", "starting_structure": "a calculated one from the Alexandria database"}, "ground_state": {"method": "r²SCAN+rVV10", "program": "dft", "energy_above_hull_meV_per_atom": 7, "magnetic_order": "none"}, "notes_on_the_results": {"notes": ["By Löwdin's projections, Br's p orbital along the axis of Vzz holds 1.85 electrons, and the two across it 1.82 each on average. These counts move charge from anions to cations, so they compare only between sites with like neighbours, and to about 0.03 electron. In our tests an imbalance of under 0.2 electron followed the gradient poorly."]}, "run_times": {"this_property": ["r²SCAN+rVV10 single point with electric field gradients (12 atoms, 150 k-points): 31 s on 4 vCPUs (Intel Xeon).", "r²SCAN+rVV10 single point (12 atoms, 150 k-points): 40 s on 4 vCPUs (Intel Xeon).", "Together these used 4.7 vCPU-minutes."]}}